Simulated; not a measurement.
{"formula": "Tm2Si2O7", "space_group": "C2/m", "property": "phonon spectrum", "method": {"name": "harmonic phonons by finite displacements in r²SCAN", "program": "Our DFT code for the forces and phonopy 4.13 for the interpolation, with our own scripts for the force constants and sums", "known_error": "In our tests of r²SCAN on insulators without moments, the highest optical frequency at Γ, without any longitudinal shift, was typically 1.3% from the measured one (91 crystals) and the entropy at 298 K 1.2% (62), with nine in ten within about 6 and 4%, but one soft polar mode was 30% too low."}, "notes": ["The force constants are from frozen waves at 9 distinct wavevectors, on a superlattice that is at least 13 Å across.", "The LO–TO splitting is from Born charges and ε∞ found by perturbation theory in our DFT code with r²SCAN.", "The optical frequencies at Γ are without the shift of the longitudinal modes.", "The sums over the modes are given whether or not the crystal survives to each temperature, and leave out anharmonicity and thermal expansion.", "The sums also lack the part of the 4f electrons that are held in the core.", "An instability between the calculated wavevectors could be missed, as could a weak one to a uniform strain.", "The Debye temperature is that of a Debye spectrum with the same mean frequency, and can lie far from the usual one, which rests on the sound waves.", "The dispersion's lines are in the reciprocal axes of the conventional cell, and run from Γ up to the wave that doubles the primitive cell. A point with * is interpolated, which is least sure for the lowest branches, and can make a real mode imaginary. At ζ = 0 the longitudinal modes have their shift for that direction.", "Wavevectors q are in the reciprocal axes of the conventional cell. After ≡ comes the shortest equivalent one.", "Our tests of these vibrations against measurement had no crystal with a partly filled 4f shell in the core.", "The remaining notes are on the crystal's structure and ground state.", "Tm is calculated as trivalent, with its 4f electrons held in the core, so their moment and levels are left out. Its PAW file is pslibrary's, regenerated with an added f projector that was set by agreement with VASP.", "Tm's empty 4f level may really lie below the conduction band, and narrow the gap.", "The gap in r²SCAN is usually too narrow, unless a real 4f level lies inside it."], "values": {"has_imaginary_modes": false, "highest_frequency_cm-1": 1166, "optical_frequencies_at_gamma_cm-1": [92, 138, 150, 162, 165, 200, 209, 225, 252, 279, 310, 362, 373, 381, 414, 433, 469, 483, 494, 495, 520, 570, 668, 848, 888, 912, 923, 924, 951, 1100], "highest_longitudinal_frequency_at_gamma_cm-1": 1166, "frequencies_at_zone_boundary_cm-1": {"q = (1, 0, 1/2) ≡ (0, 1, 1/2)": [57, 64, 100, 105, 130, 138, 162, 171, 184, 226, 228, 258, 284, 318, 345, 360, 363, 421, 434, 456, 475, 514, 518, 536, 559, 679, 850, 894, 921, 936, 958, 968, 1105], "q = (1/2, 1/2, 0)": [59, 86, 101, 107, 145, 152, 164, 165, 200, 211, 243, 254, 276, 330, 345, 364, 422, 422, 445, 449, 470, 481, 522, 568, 580, 657, 855, 901, 926, 928, 961, 964, 1137], "q = (0, 0, 1/2)": [72, 96, 99, 116, 149, 155, 169, 172, 197, 224, 235, 290, 292, 342, 352, 353, 357, 414, 450, 458, 485, 491, 517, 527, 551, 668, 875, 897, 910, 912, 929, 1046, 1116], "q = (1/2, 1/2, 1/2)": [75, 92, 103, 122, 125, 146, 161, 166, 204, 213, 228, 279, 283, 301, 337, 373, 404, 422, 437, 449, 467, 520, 535, 547, 550, 651, 847, 892, 914, 940, 942, 1003, 1115], "q = (1, 0, 0) ≡ (0, 1, 0)": [83, 92, 107, 116, 152, 159, 189, 190, 199, 216, 236, 258, 261, 348, 374, 375, 384, 413, 458, 467, 474, 476, 488, 497, 578, 684, 858, 881, 923, 924, 968, 1007, 1107]}, "dispersion_cm-1": {"(ζ, 0, 0)": {"ζ = 0": [0, 0, 0, 92, 138, 150, 162, 170, 200, 225, 225, 268, 279, 310, 362, 373, 392, 414, 433, 473, 483, 494, 520, 570, 614, 668, 855, 888, 923, 924, 951, 954, 1155], "ζ = 1/2*": [75, 83, 89, 112, 141, 154, 161, 165, 199, 220, 227, 253, 283, 333, 350, 363, 421, 434, 435, 457, 466, 482, 513, 572, 576, 668, 860, 884, 916, 944, 958, 963, 1140], "ζ = 1": [83, 92, 107, 116, 152, 159, 189, 190, 199, 216, 236, 258, 261, 348, 374, 375, 384, 413, 458, 467, 474, 476, 488, 497, 578, 684, 858, 881, 923, 924, 968, 1007, 1107]}, "(0, ζ, 0)": {"ζ = 0": [0, 0, 0, 92, 149, 150, 162, 165, 200, 209, 234, 252, 279, 362, 366, 373, 381, 414, 433, 469, 483, 495, 517, 520, 588, 668, 848, 912, 923, 924, 951, 1019, 1100], "ζ = 1/2*": [53, 73, 94, 103, 151, 157, 163, 180, 194, 213, 239, 250, 269, 359, 362, 379, 380, 412, 435, 471, 478, 494, 504, 509, 580, 678, 853, 902, 919, 926, 956, 1014, 1104], "ζ = 1": [83, 92, 107, 116, 152, 159, 189, 190, 199, 216, 236, 258, 261, 348, 374, 375, 384, 413, 458, 467, 474, 476, 488, 497, 578, 684, 858, 881, 923, 924, 968, 1007, 1107]}, "(0, 0, ζ)": {"ζ = 0": [0, 0, 0, 92, 138, 150, 162, 167, 200, 218, 225, 279, 310, 328, 362, 373, 381, 414, 433, 478, 483, 494, 497, 520, 570, 668, 855, 888, 923, 924, 951, 1039, 1117], "ζ = 1/4*": [58, 64, 89, 104, 129, 154, 167, 169, 199, 220, 228, 282, 315, 326, 359, 366, 371, 420, 426, 482, 484, 487, 507, 518, 562, 668, 863, 894, 918, 918, 940, 1041, 1115], "ζ = 1/2": [72, 96, 99, 116, 149, 155, 169, 172, 197, 224, 235, 290, 292, 342, 352, 353, 357, 414, 450, 458, 485, 491, 517, 527, 551, 668, 875, 897, 910, 912, 929, 1046, 1116]}}, "density_of_states": {"bin_width_cm-1": 100, "percent_of_modes": [8, 18, 13, 11, 15, 10, 3, 0, 6, 11, 1, 3]}, "mean_frequency_cm-1": 450, "mean_frequency_by_element_cm-1": {"Tm": 142, "Si": 593, "O": 497}, "debye_temperature_of_the_mean_frequency_K": 863, "widest_gap_cm-1": 158, "branch_groups": [{"branches": 25, "range_cm-1": [0, 622], "kinetic_energy_percent": {"O": 63, "Tm": 24, "Si": 13}}, {"branches": 1, "range_cm-1": [647, 684], "kinetic_energy_percent": {"Si": 55, "O": 45}}, {"branches": 6, "range_cm-1": [842, 1057], "kinetic_energy_percent": {"O": 68, "Si": 32}}, {"branches": 1, "range_cm-1": [1100, 1166], "kinetic_energy_percent": {"O": 84, "Si": 16}}], "zero_point_energy_meV_per_atom": 83.7, "vibrational_free_energy_meV_per_atom": {"50 K": 84, "100 K": 82, "200 K": 74, "298 K": 59, "600 K": -19, "1000 K": -174}, "vibrational_entropy_J_per_K_mol_atoms": {"50 K": 1.2, "100 K": 4.5, "200 K": 11.4, "298 K": 17.4, "600 K": 31.2, "1000 K": 43.0}, "isochoric_heat_capacity_J_per_K_mol_atoms": {"50 K": 2.7, "100 K": 7.0, "200 K": 13.2, "298 K": 17.0, "600 K": 22.0, "1000 K": 23.8}, "isochoric_specific_heat_at_298_K_J_per_g_K": 0.37, "mean_on_site_force_constant_N_per_m": {"Tm": 270, "Si": 725, "O": 310}, "rms_displacement_along_one_axis_at_298_K_Å": {"Tm": 0.065, "Si": 0.062, "O": 0.087}, "rms_displacement_along_one_axis_at_0_K_Å": {"Tm": 0.03, "Si": 0.039, "O": 0.056}, "rms_displacement_by_axis_at_298_K_Å": {"Tm": {"a": 0.06, "b": 0.062, "c": 0.071}, "Si": {"a": 0.059, "b": 0.068, "c": 0.059}, "O": {"a": 0.08, "b": 0.094, "c": 0.086}}}, "structure": {"cell": {"a": 6.773, "b": 8.844, "c": 4.718, "beta": 102.02}, "sites": [["Tm", "4g", 0, 0.3073, 0], ["Si", "4i", 0.2201, 0, 0.4117], ["O", "2c", 0, 0, 0.5], ["O", "4i", 0.384, 0, 0.7162], ["O", "8j", 0.2366, 0.1513, 0.2199]], "relaxed_in": "r²SCAN", "starting_structure": "a measured one from the Crystallography Open Database"}, "ground_state": {"method": "r²SCAN", "program": "our DFT code", "energy_above_hull_meV_per_atom": 0, "magnetic_order_without_4f_moments": "none"}, "notes_on_the_results": {"notes": ["The zone's boundary is listed only where a wave doubles the cell. The softest mode there has 76% of its kinetic energy on Tm and 24% on O. O moves furthest."]}, "run_times": {"this_property": ["Our DFT code, r²SCAN single point, 23 runs (11 atoms, 128 k-points): 18 to 27 s each on 4 vCPUs (AMD EPYC), summing to 9.7 min.", "Our DFT code, r²SCAN single point, 104 runs: from 9 s (22 atoms, 64 k-points) to 30 s (44 atoms, 32 k-points) on 16 vCPUs (AMD EPYC), summing to 28 min.", "Our DFT code, r²SCAN DFPT permittivity and Born charges with their ground state (11 atoms, 75 k-points): 39 s on 16 vCPUs (AMD EPYC).", "phonopy, phonon spectrum and thermal properties from given force constants (11 atoms): 4 s on 4 vCPUs (AMD EPYC).", "phonopy, phonon density of states from given force constants (11 atoms): 2 s on 4 vCPUs (AMD EPYC).", "phonopy, phonon dispersion from given force constants (11 atoms): 1 s on 4 vCPUs (AMD EPYC).", "Together these used 8.3 vCPU-hours."]}}